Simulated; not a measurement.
{"step": "Ta(CH3)3Cl2* → Ta(CH3)3Cl* + Cl*", "covered_by": "Cl*, 10 in the cell, or 7.2 a nm²", "face": "Al₃Ta(110)", "about": "Part of a network of reactions for the thermal atomic layer deposition of Al3Ta on itself. The slab was cut from the crystal at rev-vdW-DF2's lattice (a = 3.846, c = 8.550 Å), and is 8.1 Å thick, with its lowest 57% of atoms held and Al outermost. In rev-vdW-DF2 it had the lowest surface energy of 23 endings of 9 low-index faces that aren't polar, each in its smallest cell, at chemical potentials midway between those of the film's equilibria with its two neighbouring solids. In rev-vdW-DF2's tests of this slab with Cl, CO and an adatom, a finer k-mesh than the energies' moved an energy of adsorption by up to 0.01 eV (0.7%), a wider cell (where the site was the same) by 0.01 eV (0.6%), and more held layers by 0.04 eV (2.3%), where the percentages are of those energies' mean size.", "method": "Plane-wave PAW DFT in our DFT code. rev-vdW-DF2 made the structures and vibrations, from starts that learned potentials proposed, and r²SCAN+rVV10, optB88-vdW and RPBE are single points on those structures. optB88-vdW is close kin to rev-vdW-DF2, so their agreement shows little. RPBE has no dispersion, so it binds large fragments too weakly, to the slab and to each other. A star marks what is adsorbed. Energies are electronic, with no zero-point energy unless they say so. PET-MAD ran with D3 dispersion. The slab is Al66Ta18, with its lowest 48 atoms held, in a cell of 1.40 nm² by 30 Å, with a dipole correction. Its k-mesh is 2×2 shifted for structures and 3×3 for energies, which are extrapolated from a Gaussian smearing of 0.2 eV. Each energy had a search for lower electronic states. rev-vdW-DF2's also tested for a magnet, and the other methods have spin only where it found one. In a bond or a structure the slab's atoms are marked (s) and the layer's (l), and z is from the slab's highest atom under the layer alone. Atoms count as bonded within 1.22 times the sum of their covalent radii plus 0.1 Å, and hollows of different stacking aren't told apart. Wavenumbers are with the slab held still, so by the reduced mass the stretch of a bond to one of its atoms is too low, by up to about half where that atom is much the lighter. The layer is held still too, so the stretch of a heavy atom's bond to one of its light atoms can be several times too low. The layer's copies are spectators, and whatever the equation names is added to them. Every structure has that same count, which stay whole on the slab but are arranged anew, and its energy is taken against the layer alone, as its own search arranged it, which needn't be the lowest way. What is added can squeeze the spectators into the rest of a small cell, which can cost more than on a wide face at this coverage. Only a metal atom that is added, bare or in a complex, may bond to spectators, and not if one of its ligands is their like. Any other bond to one counts as another species, and so as another step. Whether such a layer would form, or last at a process's temperature, isn't tested here. Each reactant and product is at its lowest found, in a cell of its own with the whole layer. But Ta(CH3)3Cl2* was sought by landing the free molecule, so a lower form may lie behind a barrier. A path may pass through such a form, and the values still count from the given one.", "the_layer_alone_in_rev-vdW-DF2": {"copies_by_their_bonds": {"Cl to 2 Al": 8, "Cl to 1 Al": 1, "Cl to 2 Al and 1 Ta": 1}, "it_rebuilds_the_face": "It moves atoms of the slab by up to about 1.4 Å."}, "search": "The learned potential PET-MAD began 36 scans and 80 guesses with the bonds half made, tried tops in 96 further arrangements of the spectators, and refined the lowest. Another search began from a low pose of Ta(CH3)3Cl2* that DFT had relaxed. DFT tried only the lowest few paths, and a lower one may exist. Moves between sites, of the spectators too, are taken to be faster than the step.", "known_errors": ["Against 15 barriers of small molecules on Ru, Rh, Ir and NiAl, derived from measurements (three are those of functionals that match molecular beams, one of them RPBE), the mean absolute error was 0.41 eV (46% of the mean size) in rev-vdW-DF2, 0.50 (55%) in r²SCAN+rVV10, 0.35 (39%) in optB88-vdW and 0.16 (18%) in RPBE. On average rev-vdW-DF2 put the 7 from the gas 0.56 eV (77%) too low, the 5 splittings on the surface 0.29 eV (31%) too low and the 3 recombinations 0.28 eV (22%) too high. In rev-vdW-DF2, 29 differences between them of over 0.2 eV (0.87 on average) were 58% off, and 86% had the right sign. So rev-vdW-DF2 missed our pass mark (0.2 eV and 25%, with differences under 50% off and 85% right in sign). RPBE met it. Trends between faces are barely tested. No measured case had a halogen, a precursor or a large ligand, or was on Mo or a silicide.", "In all 26 whole reactions that were checked against tabulated enthalpies (of metal halides, carbonyls and RuO₄), all four methods put the way from the gaseous precursor to the film too far uphill, by a mean 1.6 to 1.9 eV a molecule (47% to 57% of the mean size). Their spread doesn't show this error, and how it's shared among the steps is unknown.", "That check is of clean faces. Among spectators only two values were checked, water's binding among O on Ru and CO's barrier to burning among O on Rh (with 0.44 of a layer, against the measured 0.5), and the mean absolute error was 0.18 eV (20% of the mean size) in rev-vdW-DF2, 0.33 (37%) in r²SCAN+rVV10, 0.18 (21%) in optB88-vdW and 0.27 (30%) in RPBE. These are too few for a pass.", "A lower arrangement may exist. A fragment that is no step's reactant has seldom had such a start.", "Of 161 random states and tops on covered faces, a search twice as long from another seed found one lower by over 0.1 eV for 29 (18%), by 1.12 eV at most, and only a higher one for 25. It found one for 1 of the 2 that had none.", "In 14 random cases with no spin in the narrower cells, VASP's r²SCAN+rVV10 gave the saddles' heights over their two ends within 0.008 eV of this program's on average (1.0% of their mean size), and 0.04 eV at worst."], "outcome": "The top is a saddle that was converged on DFT's forces, with a negative curvature along its mode. DFT relaxations from its two sides gave the structures before and after it. Those could stop at 0.05 eV/Å, so either may be a shelf and no true minimum.", "top_above_the_reactants_eV": {"covered": {"rev-vdW-DF2": 0.79, "r²SCAN+rVV10": 0.88, "optB88-vdW": 0.78, "RPBE": 0.51, "range": "0.37 eV, 50% of their mean size (0.10 eV without RPBE)"}, "clean": {"rev-vdW-DF2": 0.26, "r²SCAN+rVV10": 0.36, "optB88-vdW": 0.23, "RPBE": 0.6}}, "top_above_the_free_molecule_eV": {"covered": {"rev-vdW-DF2": 0.0, "r²SCAN+rVV10": 0.05, "optB88-vdW": -0.19, "RPBE": 0.74, "range": "0.93 eV, 380% of their mean size (0.24 eV without RPBE)", "signs": "differ"}, "clean": {"rev-vdW-DF2": -0.31, "r²SCAN+rVV10": -0.21, "optB88-vdW": -0.43, "RPBE": 0.79}}, "rise_of_the_top_from_the_clean_face_eV": {"rev-vdW-DF2": 0.31, "r²SCAN+rVV10": 0.26, "optB88-vdW": 0.25, "RPBE": -0.06, "range": "0.37 eV, 168% of their mean size (0.06 eV without RPBE)", "signs": "differ, but only by RPBE's"}, "rates": {"about": "By transition-state theory, at kT/h over the highest in free energy of the top and the two sides, with no tunnelling, diffusion or count of equivalent paths. Where two fragments meet, a constant is per site, and is to be multiplied by both coverages. The adsorbate's atoms vibrate harmonically on a rigid slab, with imaginary modes and those under 50 cm⁻¹ raised to that, which understates the entropy of what is loosely bound. They leave out the layer's own vibrations and the entropy of its arrangements. The products apart have no energy here, so no rise to them is counted.", "°C": [200, 300, 400], "forward": {"rev-vdW-DF2_zero_point_change_to_the_top_eV": -0.08, "rev-vdW-DF2_prefactor_over_the_top_at_300_°C_per_s": "1.2e+13", "log10_rate_constant_per_s": {"rev-vdW-DF2": [5.5, 6.9, 7.9], "r²SCAN+rVV10": [4.5, 6.1, 7.2], "optB88-vdW": [5.6, 7.0, 8.0], "RPBE": [8.5, 9.3, 9.9], "range": [4.0, 3.2, 2.7], "range_without_RPBE": [1.1, 0.9, 0.8]}}, "from_the_gas": {"about": "Of an ideal gas that is trapped at every collision, and then either leaves or takes this step, on 15 sites a nm². It assumes a free way to where the path begins, which may be a ready hole in the layer, so the real chance may be orders of magnitude lower.", "collisions_per_site_and_s_at_10_Pa": [4700.0, 4300.0, 3900.0], "log10_chance_per_collision_if_the_way_in_is_free": {"rev-vdW-DF2": [-4.4, -4.3, -4.2], "r²SCAN+rVV10": [-4.9, -4.7, -4.6], "optB88-vdW": [-2.4, -2.7, -2.8], "RPBE": [-12.2, -10.8, -9.7], "range": [9.8, 8.1, 6.9], "range_without_RPBE": [2.5, 2.0, 1.8]}}}, "in_rev-vdW-DF2": {"apart": {"Ta(CH3)3Cl2*": "Cl to 1 Al"}, "along_the_path": {"before": {"eV_against_the_top_on_the_structures_mesh": -0.75, "parting_Ta1–Cl14_Å": 2.44, "bonded": "Cl to 1 Al"}, "top": {"eV_against_the_top_on_the_structures_mesh": 0.0, "parting_Ta1–Cl14_Å": 3.9, "bonded": "Cl to 1 Al"}, "after": {"eV_against_the_top_on_the_structures_mesh": -0.04, "parting_Ta1–Cl14_Å": 4.5, "bonded": "Cl to 2 Al"}}, "at_the_top": {"bonds_to_the_slab_Å": {"Cl14–Al(s)": [2.23]}, "own_bonds_Å": {"Ta1–C2": 2.09, "Ta1–C6": 2.09, "Ta1–C10": 2.1, "Ta1–Cl15": 2.25}, "bader_charge_e": -0.21, "bader_charges_e": {"Ta1": 2.16, "C2": -0.52, "C6": -0.52, "C10": -0.51, "Cl14": -0.82, "Cl15": -0.51}, "work_function_eV": {"the_layer_alone": 5.29, "with_it": 4.08}, "moment_of_the_cell_μB": 0.31, "wavenumbers_cm-1": "13i 20 23 35 50 60 77 85 110 139 143 149 161 163 171 182 265 375 391 450 469 490 528 548 553 569 583 1152 1154 1162 1321 1330 1334 1337 1339 1345 2877 2887 2890 2953 2964 2967 2977 2981 2993", "to_the_nearest_spectators_Å": ["H3–Cl(l) 2.64", "H9–Cl(l) 3.40", "H3–Cl(l) 3.62"], "structure_Å": "Ta1 0.00 0.00 4.65; C2 1.86 -0.61 3.92; H3 2.05 -0.13 2.94; H4 1.91 -1.71 3.79; H5 2.67 -0.29 4.61; C6 -1.57 -0.83 3.55; H7 -1.44 -0.51 2.49; H8 -2.56 -0.46 3.88; H9 -1.57 -1.93 3.58; C10 -0.02 2.09 4.65; H11 0.67 2.43 3.86; H12 -1.02 2.49 4.40; H13 0.31 2.52 5.62; Cl14 -1.04 1.98 1.45; Cl15 -0.21 -0.74 6.77; Al(s) -0.63 1.73 -0.73; Cl(l) 2.64 1.94 1.42; Cl(l) -1.36 -4.84 1.82; Cl(l) 3.81 -1.61 0.14"}}, "notes": ["The two faces' tops are bound in unlike ways, so their difference includes a change of path.", "In RPBE the reactant lies above the free molecule at this structure, so barriers and rates from that state mean little there."], "doubts": ["The barrier to getting through the layer from the gas has no estimate here, and may be what limits this step."], "notes_on_the_results": {"doubts": ["Ta(CH3)3Cl2*, with the layer, moves an atom of the slab by about 1.78 Å, so it doesn't simply lie on the face as that was cut.", "The top, with the layer, moves an atom of the slab by about 1.78 Å, so it doesn't simply lie on the face as that was cut.", "The top is taken against the reactant's rearranged layer too."]}, "run_times": ["a search for a fragment's layers with the learned potential PET-MAD (108 atoms): 2,797 s on 16 vCPUs (AMD EPYC).", "anneals by molecular dynamics, and relaxations with a learned potential, and not DFT (94 atoms): 126 s on one shared H100.", "relaxations with a learned potential, and not DFT (94 atoms): 1 s on one shared H100.", "rev-vdW-DF2 relaxation of a slab in our DFT code, 5 runs (94 atoms): 97 to 140 s each on 16 vCPUs (AMD EPYC).", "rev-vdW-DF2 single point on a slab in our DFT code, with a search for lower electronic states, 5 runs (94 atoms): 40 to 405 s each on 16 vCPUs (AMD EPYC, Intel Xeon).", "a search for a fragment's poses with the learned potential PET-MAD (99 atoms): 643 s on 16 vCPUs (AMD EPYC).", "a search for a step's saddles with the learned potential PET-MAD, 3 runs (99 to 109 atoms): 1,461 to 3,079 s each on 16 vCPUs (AMD EPYC, Intel Xeon).", "a search for a fragment's poses among spectators with the learned potential PET-MAD (109 atoms): 783 s on 16 vCPUs (AMD EPYC).", "rev-vdW-DF2 search for a saddle and its ends in our DFT code, with the learned potential PET-MAD choosing the steps, 3 runs (109 atoms): 5,239 to 8,539 s each on 16 vCPUs (Intel Xeon).", "r²SCAN+rVV10 single point on a slab in our DFT code, with a search for lower electronic states, 2 runs (94 atoms): 169 to 329 s each on 16 vCPUs (AMD EPYC, Intel Xeon).", "optB88-vdW single point on a slab in our DFT code, with a search for lower electronic states, 2 runs (94 atoms): 52 to 71 s each on 16 vCPUs (AMD EPYC).", "RPBE single point on a slab in our DFT code, with a search for lower electronic states, 2 runs (94 atoms): 70 to 108 s each on 16 vCPUs (Intel Xeon).", "rev-vdW-DF2 relaxation of a held top in our DFT code, with the learned potential PET-MAD choosing the steps (109 atoms): 517 s on 16 vCPUs (Intel Xeon).", "rev-vdW-DF2 single point on a slab in our DFT code, with a search for lower electronic states (109 atoms): 208 s on 32 vCPUs (AMD EPYC).", "r²SCAN+rVV10 single point on a slab in our DFT code, with a search for lower electronic states (109 atoms): 306 s on 32 vCPUs (AMD EPYC).", "optB88-vdW single point on a slab in our DFT code, with a search for lower electronic states (109 atoms): 137 s on 32 vCPUs (AMD EPYC).", "RPBE single point on a slab in our DFT code, with a search for lower electronic states (109 atoms): 237 s on 32 vCPUs (Intel Xeon).", "rev-vdW-DF2 force constants of an adsorbate by finite differences in our DFT code, 3 runs (109 atoms): 967 to 1,122 s each on 16 vCPUs (AMD EPYC)."]}